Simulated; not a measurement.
{"formula": "Sr2RhPaO6", "space_group": "Fm-3m", "property": "effective masses", "method": {"name": "r²SCAN without spin–orbit coupling or phonons, as the bare bands' conductivity masses, averaged over each edge's carriers at 300 K", "program": "The DFT code and BoltzTraP2 26.3.1"}, "notes": ["The distance to the next band is the least at one k-point, among the states within 0.1 eV of the edge.", "Values are capped at 50 mₑ. A heavier mass is only rough, and the interpolation's noise can make it far too light.", "In reality an actinide's 5f bands are much changed by spin–orbit coupling and by correlation, which are left out, so the figures for any edge that is made of them are only a rough guide.", "The remaining notes are on the crystal's structure and ground state.", "Few compounds of Pa have been made, so a missing competing phase is likelier than usual.", "Where empty 5f levels set the gap, that in r²SCAN can be far narrower than a hybrid functional's, and we haven't tested it against measurement."], "caution": "Some of these results are doubtful; see the notes after them.", "structure": {"cell": {"a": 8.293}, "sites": [["Sr", "8c", 0.25, 0.25, 0.25], ["Rh", "4a", 0, 0, 0], ["Pa", "4b", 0.5, 0.5, 0.5], ["O", "24e", 0.2424, 0, 0]], "relaxed_in": "r²SCAN", "starting_structure": "a calculated one from the Alexandria database"}, "values": {"electron_mass_mₑ": "over 50", "electron_density_of_states_mass_mₑ": 45, "effective_density_of_conduction_states_at_300_K_per_cm3": 7.6e+21, "conduction_bottom_at": "Γ", "distance_to_the_next_conduction_band_eV": 0.19, "hole_mass_mₑ": 1.6, "hole_density_of_states_mass_mₑ": 9.4, "effective_density_of_valence_states_at_300_K_per_cm3": 7.3e+20, "valence_top_at": "X", "distance_to_the_next_valence_band_eV": 0.0}, "ground_state": {"method": "r²SCAN", "program": "dft", "energy_above_hull_meV_per_atom": 37, "magnetic_order": "none"}, "notes_on_the_results": {"notes": ["Electrons, whose edge lies at Γ: 240 mₑ in all directions. Their density-of-states mass, with all bands and valleys, is 45.3 mₑ. At the edge's own wavevector, the next band lies 0.35 eV higher. Among the states within 0.1 eV of the edge, that vertical distance falls to about 0.19 eV.", "Two bands meet at the valence top, to within 5 meV.", "The gap of these bands, 2.21 eV, is well under HSE06's with spin–orbit coupling, 3.87, so their edges may be other states than the real ones, or have other shapes."], "on_the_method": {"known_error": "We have no test on bands as narrow as its electrons', whose masses depend strongly on the functional, and whose real carriers often hop as small polarons."}}, "run_times": {"this_property": ["r²SCAN single point with band energies, 3 runs (10 atoms, 4×4×4 k-mesh): from 9 s (bands at 20 k-points) to 29 s (bands at 122 k-points) on 4 vCPUs (Intel Xeon), summing to 54 s.", "r²SCAN single point with band energies, 3 runs (10 atoms, 4×4×4 k-mesh): from 6 s to 16 s (both of those: bands at 320 k-points) on 16 vCPUs, summing to 29 s.", "BoltzTraP2, band interpolation and Boltzmann transport (10 atoms, 6 bands, 356 irreducible k-points): 14 s on 4 vCPUs (AMD EPYC).", "Together these used 12 vCPU-minutes."]}}